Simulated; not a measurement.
{"formula": "HfNiSi", "space_group": "Pnma", "property": "phonon spectrum", "method": {"name": "harmonic phonons by finite displacements in r²SCAN", "program": "The DFT code for the forces and phonopy 4.13 for the interpolation, with our own scripts for the force constants and sums", "known_error": "In our tests on crystals that r²SCAN makes metals without moments, the entropy at 298 K was typically 2% from the measured one and at worst 13% too low (13 crystals), the highest optical frequency at Γ, without any longitudinal shift, typically 4% and at worst 14% (14), and the zone's boundary wasn't tested."}, "notes": ["The force constants are from frozen waves at 9 distinct wavevectors, on a superlattice that is at least 14 Å across.", "The electrons are smeared by 0.15 eV, which weakens any anomaly that comes from the Fermi surface.", "The sums over the modes are given whether or not the crystal survives to each temperature, and leave out anharmonicity, thermal expansion and the electrons' part.", "The k-points can move a metal's low modes far: in our tests a denser mesh raised one by half in one metal, and made a large imaginary one real in another.", "An instability that the Fermi surface causes between the calculated wavevectors could be missed, as could a weak one to a uniform strain.", "The Debye temperature is that of a Debye spectrum with the same mean frequency, and can lie far from the usual one, which rests on the sound waves.", "The dispersion's lines are in the reciprocal axes of the conventional cell, and run from Γ up to the wave that doubles the primitive cell. A point with * is interpolated, which is least sure for the lowest branches, and can make a real mode imaginary.", "Wavevectors q are in the reciprocal axes of the conventional cell.", "The values leave out spin–orbit coupling."], "caution": "Some of these results are doubtful; see the notes after them.", "structure": {"cell": {"a": 6.393, "b": 3.771, "c": 7.18}, "sites": [["Hf", "4c", 0.0166, 0.25, 0.1856], ["Ni", "4c", 0.1399, 0.25, 0.5616], ["Si", "4c", 0.2725, 0.25, 0.8859]], "relaxed_in": "r²SCAN", "starting_structure": "a calculated one from the Materials Project"}, "values": {"has_imaginary_modes": false, "highest_frequency_cm-1": 419, "optical_frequencies_at_gamma_cm-1": [110, 116, 117, 124, 125, 132, 137, 140, 159, 164, 173, 175, 178, 180, 180, 182, 185, 200, 201, 202, 213, 317, 329, 330, 336, 380, 383, 384, 388, 390, 397, 399, 405], "frequencies_at_zone_boundary_cm-1": {"q = (0, 0, 1/2)": [74, 74, 76, 76, 114, 114, 125, 125, 134, 134, 142, 142, 172, 172, 172, 172, 184, 184, 186, 186, 201, 201, 207, 207, 324, 324, 334, 334, 382, 382, 386, 386, 392, 392, 404, 404], "q = (1/2, 0, 0)": [77, 77, 88, 88, 114, 114, 123, 123, 125, 125, 146, 146, 169, 169, 171, 171, 181, 181, 186, 186, 202, 202, 210, 210, 326, 326, 329, 329, 380, 380, 383, 383, 395, 395, 400, 400], "q = (0, 1/2, 0)": [91, 91, 102, 102, 124, 124, 129, 129, 136, 136, 145, 145, 172, 172, 180, 180, 182, 182, 193, 193, 206, 206, 210, 210, 330, 330, 339, 339, 373, 373, 391, 391, 404, 404, 418, 418], "q = (1/2, 0, 1/2)": [94, 94, 104, 104, 104, 104, 111, 111, 132, 132, 148, 148, 172, 172, 174, 174, 181, 181, 188, 188, 199, 199, 209, 209, 328, 328, 330, 330, 380, 380, 384, 384, 396, 396, 400, 400], "q = (1/2, 1/2, 1/2)": [98, 98, 98, 98, 127, 127, 127, 127, 136, 136, 136, 136, 170, 170, 170, 170, 189, 189, 189, 189, 212, 212, 212, 212, 332, 332, 332, 332, 383, 383, 383, 383, 413, 413, 413, 413], "q = (0, 1/2, 1/2)": [99, 99, 111, 111, 112, 112, 125, 125, 140, 140, 142, 142, 173, 173, 175, 175, 181, 181, 197, 197, 203, 203, 213, 213, 333, 333, 336, 336, 373, 373, 391, 391, 405, 405, 419, 419], "q = (1/2, 1/2, 0)": [102, 102, 102, 102, 122, 122, 122, 122, 136, 136, 136, 136, 173, 173, 173, 173, 188, 188, 188, 188, 211, 211, 211, 211, 332, 332, 332, 332, 382, 382, 382, 382, 412, 412, 412, 412]}, "dispersion_cm-1": {"(ζ, 0, 0)": {"ζ = 0": [0, 0, 0, 110, 116, 117, 124, 125, 132, 137, 140, 159, 164, 173, 175, 178, 180, 180, 182, 185, 200, 201, 202, 213, 317, 329, 330, 336, 380, 383, 384, 388, 390, 397, 399, 405], "ζ = 1/4*": [42, 47, 70, 102, 114, 115, 117, 120, 135, 136, 141, 160, 166, 170, 170, 177, 179, 182, 183, 187, 200, 201, 205, 213, 321, 328, 328, 335, 379, 382, 383, 386, 391, 397, 399, 403], "ζ = 1/2": [77, 77, 88, 88, 114, 114, 123, 123, 125, 125, 146, 146, 169, 169, 171, 171, 181, 181, 186, 186, 202, 202, 210, 210, 326, 326, 329, 329, 380, 380, 383, 383, 395, 395, 400, 400]}, "(0, ζ, 0)": {"ζ = 0": [0, 0, 0, 110, 116, 117, 124, 125, 132, 137, 140, 159, 164, 173, 175, 178, 180, 180, 182, 185, 200, 201, 202, 213, 317, 329, 330, 336, 380, 383, 384, 388, 390, 397, 399, 405], "ζ = 1/4*": [73, 77, 98, 104, 107, 114, 121, 129, 131, 136, 141, 143, 174, 174, 176, 183, 185, 187, 189, 190, 198, 199, 202, 211, 329, 331, 332, 335, 378, 379, 387, 389, 401, 406, 407, 410], "ζ = 1/2": [91, 91, 102, 102, 124, 124, 129, 129, 136, 136, 145, 145, 172, 172, 180, 180, 182, 182, 193, 193, 206, 206, 210, 210, 330, 330, 339, 339, 373, 373, 391, 391, 404, 404, 418, 418]}, "(0, 0, ζ)": {"ζ = 0": [0, 0, 0, 110, 116, 117, 124, 125, 132, 137, 140, 159, 164, 173, 175, 178, 180, 180, 182, 185, 200, 201, 202, 213, 317, 329, 330, 336, 380, 383, 384, 388, 390, 397, 399, 405], "ζ = 1/4*": [39, 40, 63, 101, 108, 119, 120, 128, 133, 138, 142, 152, 166, 173, 173, 176, 181, 183, 184, 184, 200, 201, 204, 211, 319, 327, 332, 336, 381, 383, 384, 388, 391, 395, 402, 405], "ζ = 1/2": [74, 74, 76, 76, 114, 114, 125, 125, 134, 134, 142, 142, 172, 172, 172, 172, 184, 184, 186, 186, 201, 201, 207, 207, 324, 324, 334, 334, 382, 382, 386, 386, 392, 392, 404, 404]}}, "density_of_states": {"bin_width_cm-1": 25, "percent_of_modes": [0, 0, 1, 6, 12, 13, 7, 17, 9, 0, 0, 0, 1, 11, 0, 12, 9]}, "mean_frequency_cm-1": 226, "mean_frequency_by_element_cm-1": {"Hf": 132, "Ni": 194, "Si": 351}, "debye_temperature_of_the_mean_frequency_K": 433, "widest_gap_cm-1": 104, "branch_groups": [{"branches": 24, "range_cm-1": [0, 213], "kinetic_energy_percent": {"Hf": 48, "Ni": 47}}, {"branches": 4, "range_cm-1": [317, 339], "kinetic_energy_percent": {"Si": 86, "Ni": 11}}, {"branches": 8, "range_cm-1": [373, 419], "kinetic_energy_percent": {"Si": 92}}], "zero_point_energy_meV_per_atom": 42.0, "vibrational_free_energy_meV_per_atom": {"50 K": 42, "100 K": 39, "200 K": 25, "298 K": 2, "600 K": -112, "1000 K": -322}, "vibrational_entropy_J_per_K_mol_atoms": {"50 K": 1.8, "100 K": 7.7, "200 K": 18.9, "298 K": 27.4, "600 K": 43.7, "1000 K": 56.2}, "isochoric_heat_capacity_J_per_K_mol_atoms": {"50 K": 4.7, "100 K": 12.4, "200 K": 19.7, "298 K": 22.2, "600 K": 24.2, "1000 K": 24.7}, "isochoric_specific_heat_at_298_K_J_per_g_K": 0.252, "mean_on_site_force_constant_N_per_m": {"Hf": 212, "Ni": 140, "Si": 214}, "rms_displacement_along_one_axis_at_298_K_Å": {"Hf": 0.057, "Ni": 0.067, "Si": 0.063}, "rms_displacement_along_one_axis_at_0_K_Å": {"Hf": 0.028, "Ni": 0.04, "Si": 0.044}, "rms_displacement_by_axis_at_298_K_Å": {"Hf": {"a": 0.055, "b": 0.06, "c": 0.057}, "Ni": {"a": 0.069, "b": 0.066, "c": 0.065}, "Si": {"a": 0.062, "b": 0.059, "c": 0.069}}}, "ground_state": {"method": "r²SCAN", "program": "dft", "energy_above_hull_meV_per_atom": 0, "magnetic_order": "none"}, "notes_on_the_results": {"notes": ["The zone's boundary is listed only where a wave doubles the cell. The softest mode there has 73% of its kinetic energy on Hf and 18% on Ni, and moves the atoms mostly along a. Hf moves furthest.", "It's calculated as a metal, without LO–TO splitting, so if the real crystal has a gap, the top of each band of modes may be too low.", "The remaining notes are on the crystal's structure and ground state.", "Learned potentials relaxed some other structures of this formula and put them higher, and DFT didn't calculate them, so one may still be lower."]}, "run_times": {"this_property": ["r²SCAN single point (12 atoms, 512 k-points): 68 s on 4 vCPUs (Intel Xeon).", "r²SCAN single point, 68 runs: from 24 s (12 atoms, 512 k-points) to 8.0 min (48 atoms, 128 k-points) on 16 vCPUs, summing to 3.3 h.", "phonopy, phonon spectrum and thermal properties from given force constants (12 atoms): 2 s on 4 vCPUs (AMD EPYC).", "phonopy, phonon density of states from given force constants (12 atoms): 2 s on 4 vCPUs (AMD EPYC).", "phonopy, phonon dispersion from given force constants (12 atoms): 2 s on 4 vCPUs (AMD EPYC).", "Together these used 54 vCPU-hours."]}}